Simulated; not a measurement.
{"formula": "BaBe2(AsO4)2", "space_group": "P-3m1", "property": "spin–orbit splittings at the band edges", "method": {"name": "r²SCAN with spin–orbit coupling", "program": "dft", "known_error": "In our tests on 11 semiconductors with no atom heavier than tellurium, r²SCAN's split-off energies were typically 5% under the measured ones (in Carrier and Wei, arXiv:cond-mat/0403409), while its gaps are usually too narrow, and its spin splittings have had only one test against measurement (Sakano et al., arXiv:1205.3005)."}, "notes": ["The bands, and so the gap, were made self-consistent with spin–orbit coupling, with no atom moved.", "The crystal has an inversion, which with time reversal keeps every level twofold, so no band's spins are split.", "The remaining notes are on the crystal's structure and ground state.", "The gap in r²SCAN is typically 20 to 30% too narrow, by our tests."], "values": {"r²SCAN_gap_without_the_coupling_eV": 4.75, "r²SCAN_gap_with_the_coupling_eV": 4.75, "valence_top_at": "Γ", "conduction_bottom_at": "Γ", "valence_spin_splitting_meV": 0, "valence_spin_splitting_coefficient_α_eV_Å": 0, "conduction_spin_splitting_meV": 0, "conduction_spin_splitting_coefficient_α_eV_Å": 0}, "structure": {"cell": {"a": 5.236, "c": 7.67}, "sites": [["Ba", "1a", 0, 0, 0], ["Be", "2d", "1/3", "2/3", 0.2886], ["As", "2d", "1/3", "2/3", 0.7076], ["O", "2d", "1/3", "2/3", 0.4938], ["O", "6i", 0.4971, 0.5029, 0.2018]], "relaxed_in": "r²SCAN", "starting_structure": "a guess, made by putting other elements into another crystal's structure, and relaxing or resizing it with learned potentials"}, "ground_state": {"method": "r²SCAN", "program": "dft", "energy_above_hull_meV_per_atom": 0, "magnetic_order": "none"}, "notes_on_the_results": {"notes": ["Without the coupling, neither edge is a threefold level that lies clear of the other bands, so no split-off energy is given."]}, "run_times": {"this_property": ["r²SCAN+SOC single point with band energies (13 atoms, 75 k-points, with a search for the band edges over many further k-points): 8 s on 16 vCPUs (AMD EPYC)."]}}